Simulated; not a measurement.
{"formula": "Ag2CdSnTe2Se2", "space_group": "Fmm2", "property": "effective masses", "method": {"name": "HSE06 with spin–orbit coupling and without phonons, as the bare bands' conductivity masses, averaged over each edge's carriers at 300 K", "program": "dft"}, "notes": ["Coordinates of k are in the reciprocal axes of the conventional cell.", "The remaining notes are on the crystal's structure and ground state.", "r²SCAN+rVV10 puts Cu's and Ag's filled d levels too high, so such a compound's gap is typically 0.6 to 1.1 eV too narrow, and can close."], "caution": "Some of these results are doubtful; see the notes after them.", "structure": {"cell": {"a": 8.655, "b": 8.912, "c": 12.582}, "sites": [["Ag", "8b", 0.25, 0.25, 0], ["Cd", "4a", 0, 0, 0.227], ["Sn", "4a", 0, 0, 0.7331], ["Te", "8c", 0, 0.2484, 0.8637], ["Se", "8d", 0.2395, 0, 0.6102]], "relaxed_in": "r²SCAN+rVV10", "starting_structure": "a calculated one from the Open Quantum Materials Database"}, "values": {"electron_mass_mₑ": 0.091, "electron_mass_in_the_lightest_direction_mₑ": 0.087, "electron_mass_in_the_heaviest_direction_mₑ": 0.096, "electron_density_of_states_mass_mₑ": 0.075, "effective_density_of_conduction_states_at_300_K_per_cm3": 5.2e+17, "hole_mass_mₑ": 0.31, "hole_mass_in_the_lightest_direction_mₑ": 0.13, "hole_mass_in_the_heaviest_direction_mₑ": 2.1, "hole_density_of_states_mass_mₑ": 0.35, "effective_density_of_valence_states_at_300_K_per_cm3": 5.2e+18}, "ground_state": {"method": "r²SCAN+rVV10", "program": "dft", "energy_above_hull_meV_per_atom": 49, "magnetic_order": "none"}, "notes_on_the_results": {"notes": ["Electrons at 300 K, from the DFT code's levels in HSE06, with spin–orbit coupling. The sums are on a k-mesh of 95,744 points, which is filled where there are carriers. HSE06's levels were found at 87 distinct points, and give a gap of 0.32 eV. The electrons lie in one valley at Γ.", "Over all their valleys, the conductivity mass is 0.087 mₑ along c, 0.091 along a and 0.096 along b, with a harmonic mean of 0.091. The density-of-states mass is 0.075 mₑ, and so the complexity factor is 0.8, which is that mass over the conductivity mass's harmonic mean in all three directions, both unrounded, to the power 3/2. Among the calculated states within 0.1 eV of the edge, the next band lies at least 1.83 eV higher at the same wavevector.", "By our limits, HSE06 was made self-consistent on a thinned k-mesh here. In our tests such a mesh left light masses up to 7% off where the direct gap was under 0.8 eV.", "The least direct gap is only 0.32 eV. Light masses often go nearly as that gap, and then share HSE06's error in it. Their mean at 300 K can be well above the mass at the edge itself.", "Holes at 300 K, from the DFT code's levels in HSE06, with spin–orbit coupling. The sums are on a k-mesh of 16,320 points, which is filled where there are carriers. HSE06's levels were found at 196 distinct points, and give a gap of 0.32 eV. The holes lie in one valley at Γ. Another maximum is 0.21 eV further from the gap, in one valley at the zone-boundary point k = (1, 0, 0).", "Over all their valleys, the conductivity mass is 0.13 mₑ along a, 0.66 along c and 2.10 along b, with a harmonic mean of 0.31. The density-of-states mass is 0.35 mₑ, and so the complexity factor is 1.2, which is that mass over the conductivity mass's harmonic mean in all three directions, both unrounded, to the power 3/2. Among the calculated states within 0.1 eV of the edge, the next band lies at least 0.21 eV lower at the same wavevector.", "The least direct gap is only 0.33 eV. Light masses often go nearly as that gap, and then share HSE06's error in it. Their mean at 300 K can be well above the mass at the edge itself."], "on_the_method": {"known_error": "We have no test on so narrow a gap, and in our tests on 15 crystals without moments and with gaps over 1 eV, HSE06's electron masses were typically 10% from the measured ones, while holes' are less sure."}}, "run_times": {"this_property": ["HSE06 single point with band energies, 2 runs (8 atoms, 75 k-points): 82 s (bands at 5 k-points) and 1.7 min (bands at 4 k-points) on 16 vCPUs (AMD EPYC).", "HSE06 single point (8 atoms, 75 k-points): 67 s on 16 vCPUs (AMD EPYC).", "r²SCAN single point with band energies, 2 runs (8 atoms, 32 k-points, bands at 49 k-points): 29 to 30 s each on 4 vCPUs (AMD EPYC).", "HSE06+SOC single point with band energies, 45 runs (8 atoms, 32 k-points): from 2.1 min (bands at 1 k-point) to 11 min (bands at 10 k-points) on 32 vCPUs (AMD EPYC), summing to 4.3 h.", "Together these used 138 vCPU-hours."]}}